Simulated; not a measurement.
{"formula": "CaBi2IrO8", "space_group": "Cmmm", "property": "band gap", "method": {"name": "HSE06, without phonons or spin–orbit coupling", "program": "dft", "known_error": "In our tests HSE06 left no gap in two magnets that are measured to have one of about 1 eV or more."}, "notes": ["The calculation keeps the crystal's symmetry, so it could miss a gap that needs orbitals or charges to order, or atoms to pair.", "Spin–orbit coupling, which is left out, can open a gap in a partly filled 4d or 5d shell.", "An atomic sphere holds only a third to three quarters of a 4d or 5d ion's spin.", "The remaining notes are on the crystal's structure and ground state.", "Without a U, r²SCAN can turn an insulating oxide or halide with moments into a metal.", "The magnetic orders were compared without spin–orbit coupling, which is strong on Ir, and can change which is lowest.", "r²SCAN can give a metal moments that are too large, or that the real one lacks, and can choose the wrong order."], "values": {"band_gap_eV": 0.0, "sizes_of_the_largest_moments_within_atomic_spheres_μB": {"Ir": 0.91, "O": 0.19}}, "structure": {"cell": {"a": 6.872, "b": 7.02, "c": 6.799}, "sites": [["Ca", "2a", 0, 0, 0], ["Bi", "4l", 0, 0.5, 0.2518], ["Ir", "2d", 0, 0, 0.5], ["O", "4i", 0, 0.3179, 0], ["O", "4j", 0, 0.2759, 0.5], ["O", "8o", 0.1878, 0, 0.2841]], "relaxed_in": "r²SCAN", "starting_structure": "a calculated one from the Alexandria database"}, "ground_state": {"method": "r²SCAN", "program": "dft", "energy_above_hull_meV_per_atom": 82, "band_gap_eV": 0.0, "band_gap_with_spin_orbit_eV": 0.0, "magnetic_order": "antiferromagnetic"}, "notes_on_the_results": {"notes": ["The bands touch, cross or nearly do, so any gap is under 0.05 eV.", "The band edges aren't followed once the gap has closed, so how far the bands overlap or have crossed is unknown.", "The remaining notes are on the crystal's structure and ground state.", "The crystal's relaxation began in space group P2/m with 12 atoms in the primitive cell, and ended within 0.03 Å of the higher symmetry of space group Cmmm."]}, "run_times": {"this_property": ["HSE06 single point with band energies (24 atoms, 54 k-points, bands at 13 k-points, spin-polarised): 3.1 min on 16 vCPUs (AMD EPYC).", "PBEsol+U single point, 5 runs (24 atoms, 8 k-points, spin-polarised): 10 to 14 s each on 4 vCPUs (AMD EPYC), summing to 62 s.", "PBEsol+U search for the lowest filling of the orbitals (24 atoms, 8 k-points, spin-polarised, light settings): 16 s on 4 vCPUs (AMD EPYC).", "HSE06 single point with band energies (24 atoms, 54 k-points, bands at 13 k-points, spin-polarised): 10 min on 32 vCPUs (AMD EPYC).", "Together these used 6.2 vCPU-hours."]}}